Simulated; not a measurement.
{"formula": "PbHBrF2", "space_group": "P2_1/m", "property": "Bader charges", "method": {"name": "r²SCAN, with Bader's analysis of the density", "program": "our DFT code", "known_error": "In our tests on over 100 crystals, our DFT code's and VASP's mean charges of an element differed by 0.01 e in the median, and by about 0.3 e at most, in perchlorates, where our DFT code's match a calculation with all the electrons."}, "notes": ["A Bader charge is not an oxidation state: in a salt it's usually smaller, and in an alloy it also counts how the atoms share the space.", "Our own script averages the atoms' charges, and gives any maximum of the density on a bond between two like atoms of a non-metal or metalloid to those atoms.", "The values leave out spin–orbit coupling.", "The remaining notes are on the crystal's structure and ground state.", "Without spin–orbit coupling, the gap in r²SCAN of a halide of Tl or Pb is typically about 10% too narrow.", "With spin–orbit coupling a gap in r²SCAN is usually too narrow, so it needn't be nearer the real one than the gap without."], "values": {"mean_charges_e": {"Pb": 1.46, "H": 0.75, "Br": -0.61, "F": -0.8}, "mean_basin_volumes_Å3": {"Pb": 21.9, "H": 0.9, "Br": 31.2, "F": 14.9}}, "structure": {"cell": {"a": 5.435, "b": 4.278, "c": 7.426, "beta": 103.85}, "sites": [["Pb", "2e", 0.1455, 0.25, 0.2394], ["H", "2e", 0.3832, 0.25, 0.8816], ["Br", "2e", 0.7262, 0.25, 0.4374], ["F", "2e", 0.1125, 0.25, 0.8886], ["F", "2e", 0.5659, 0.25, 0.8885]], "relaxed_in": "r²SCAN", "starting_structure": "a calculated one from the Alexandria database"}, "ground_state": {"method": "r²SCAN", "program": "our DFT code", "energy_above_hull_meV_per_atom": 19, "magnetic_order": "none"}, "run_times": {"this_property": ["Our DFT code, r²SCAN single point with Bader charges (10 atoms, 240 k-points): 30 s on 4 vCPUs (Intel Xeon)."]}}